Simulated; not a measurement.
{"formula": "Al2SnO4F2", "space_group": "Pnma", "property": "orbital make-up of the electronic states", "method": {"name": "r²SCAN, with Löwdin's projections of the states", "program": "our DFT code", "known_error": "In our tests on 61 crystals, our DFT code and VASP agreed within 0.05 eV on a centre and 1 point on a share nine times in ten, but another choice of orbitals often changes a share by 10 to 60% of itself, and typically moves a centre by 0.1 eV, or by 0.3 for an early metal's d and 0.7 for a metal's p."}, "notes": ["Our DFT code projects the states on free atoms' orbitals, made orthogonal by Löwdin's method, and our own script averages over energy, so counts and shares are approximate.", "A shell's centre is the mean energy of the middle 80% of its filled states, over all its element's atoms, and its marks are the means around their 10% and 90% points. Its count includes its share of the bonds, so a formally empty shell has one too.", "What a shell has below the lowest energy that is counted, as in the 2s bands of N, O and F, is left out, so its count can be short.", "Energies are from the valence-band top, and states are counted down to −12 eV, or −17 for Sn 5s. A shell may have gaps between its marks, so its centre is a mean and needn't be a level. Weight in a distant band can pull a mark far out, and the centre too.", "The shares of the highest filled and the lowest empty state are means over any states that are degenerate with them. Those within 0.3 eV can differ, since a flatter band nearby can outweigh that state.", "These states are calculated without spin–orbit coupling, which would split Sn 5p.", "The remaining notes are on the crystal's structure and ground state.", "The gap in r²SCAN is typically 20 to 30% too narrow, by our tests."], "caution": "Some of these results are doubtful; see the notes after them.", "values": {"filled_shells": {"Al 3p": {"electrons_per_atom": 0.6, "centre_eV": -3.89, "lower_mark_eV": -5.8, "upper_mark_eV": -1.7}, "Sn 5s": {"electrons_per_atom": 0.6, "centre_eV": -6.14, "lower_mark_eV": -7.1, "upper_mark_eV": -3.2}, "Sn 5p": {"electrons_per_atom": 0.9, "centre_eV": -3.42, "lower_mark_eV": -5.3, "upper_mark_eV": -1.4}, "O 2p": {"electrons_per_atom": 5.1, "centre_eV": -2.24, "lower_mark_eV": -5.4, "upper_mark_eV": -0.5}, "F 2p": {"electrons_per_atom": 5.7, "centre_eV": -3.75, "lower_mark_eV": -6.0, "upper_mark_eV": -1.9}}, "shares_within_0.3_eV_of_the_valence_band_top_percent": {"O 2p": 95, "F 2p": 3, "Sn 5p": 1, "the rest": 2}, "shares_within_0.3_eV_of_the_conduction_band_bottom_percent": {"Sn 5s": 42, "O 2p": 17, "Al 3p": 3, "Sn 5p": 1, "the rest": 37}, "shares_of_the_highest_filled_state_percent": {"O 2p": 95, "F 2p": 2, "the rest": 2}, "shares_of_the_lowest_empty_state_percent": {"Sn 5s": 44, "O 2p": 14, "the rest": 42}}, "structure": {"cell": {"a": 9.38, "b": 8.683, "c": 4.948}, "sites": [["Al", "8d", 0.1293, 0.0812, 0.0737], ["Sn", "4c", 0.4385, 0.25, 0.9156], ["O", "4c", 0.0401, 0.25, 0.2464], ["O", "4c", 0.2309, 0.25, 0.9363], ["O", "8d", 0.0089, 0.5708, 0.2042], ["F", "8d", 0.2464, 0.5492, 0.8643]], "relaxed_in": "r²SCAN", "starting_structure": "a calculated one from the Open Quantum Materials Database"}, "ground_state": {"method": "r²SCAN", "program": "our DFT code", "energy_above_hull_meV_per_atom": 72, "magnetic_order": "none"}, "notes_on_the_results": {"notes": ["The rest of the states lies in shells that aren't named, such as most elements' outer s, or in no orbital, as between the atoms. At the lowest empty state it is so large that the named shells are a poor description."]}, "run_times": {"this_property": ["Our DFT code, r²SCAN single point with density of states (36 atoms, 45 k-points, 462-point k-mesh for the density of states): 53 s on 16 vCPUs (AMD EPYC)."]}}